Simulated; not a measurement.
{"formula": "La6MgGe2", "space_group": "Immm", "property": "a calculation that gave no result", "of": {"calculation": "the spins' linear response", "settings": {"transition": "Curie", "functional": "r2SCAN"}}, "method": {"name": "the spins' linear response, for the crystal as relaxed in r²SCAN", "program": "dft"}, "caution": "The crystal's structure or ground state is in some doubt; see the notes after the results.", "structure": {"cell": {"a": 10.323, "b": 10.533, "c": 10.777}, "sites": [["La", "8l", 0, 0.2008, 0.2568], ["La", "8m", 0.3036, 0, 0.3329], ["La", "8n", 0.2752, 0.173, 0], ["Mg", "2a", 0, 0, 0], ["Mg", "2c", 0.5, 0.5, 0], ["Ge", "4g", 0, 0.3289, 0], ["Ge", "4j", 0.5, 0, 0.1179]], "relaxed_in": "r²SCAN", "starting_structure": "a calculated one from the Alexandria database"}, "ground_state": {"method": "r²SCAN", "program": "dft", "energy_above_hull_meV_per_atom": 60, "magnetic_order": "ferromagnetic"}, "notes_on_the_results": {"notes": ["The calculation in r²SCAN gave no ordering temperature. The response couldn't be completed, as happens where a moment dies on the finer mesh or the state is unstable, so there are no values.", "The remaining notes are on the crystal's structure and ground state.", "DFT often gives a metal weak moments that the real one lacks, so this one's may not be real."]}, "run_times": {"this_calculation": ["r²SCAN single point (18 atoms, 3×3×3 k-mesh, spin-polarised, light settings): 63 s on 4 vCPUs (Intel Xeon).", "r²SCAN single point with exchange couplings, stopped by an error (18 atoms, 192 k-points, spin-polarised): 4.5 min on 16 vCPUs (Intel Xeon).", "Together these used 76 vCPU-minutes."]}}